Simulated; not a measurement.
{"formula": "K2Ni2Mo3O12", "space_group": "P2_1/c", "property": "orbital make-up of the electronic states", "method": {"name": "r²SCAN+U (U = 2.4 eV on Ni and 2.7 eV on Mo), with Löwdin's projections of the states", "program": "our DFT code", "known_error": "In our tests on eleven compounds of Cr to Ni, VASP's U, which acts on other orbitals than our DFT code's, gave the d states 1 to 9 points more of the valence edge, in one made the lowest empty state another band's, and moved the d states' centre up by up to 0.4 eV and the anion's p down by up to 0.6 in the five where those were compared, while another choice of orbitals often changes a share by 10 to 60% of itself."}, "notes": ["Our DFT code projects the states on free atoms' orbitals, made orthogonal by Löwdin's method, and our own script averages over energy, so counts and shares are approximate.", "A shell's centre is the mean energy of the middle 80% of its filled states, over all its element's atoms, and its marks are the means around their 10% and 90% points. Its count includes its share of the bonds, so a formally empty shell has one too.", "What a shell has below the lowest energy that is counted, as in the 2s bands of N, O and F, is left out, so its count can be short.", "Energies are from the valence-band top, and states are counted down to −12 eV, or −17 for K 3p. A shell may have gaps between its marks, so its centre is a mean and needn't be a level. Weight in a distant band can pull a mark far out, and the centre too.", "The U lowers the filled states of the shell that it acts on and raises the empty ones, so these figures depend on its size.", "The shares of the highest filled and the lowest empty state are means over any states that are degenerate with them. Those within 0.3 eV can differ, since a flatter band nearby can outweigh that state.", "The rest of the states lies in shells that aren't named, such as most elements' outer s, or in no orbital, as between the atoms. Most metals' empty p shells aren't projected on, so their neighbours' counts and shares take in part of that weight.", "The remaining notes are on the crystal's structure and ground state.", "In our tests on oxides of divalent Mn or Ni, the gap in r²SCAN with a U was mostly too narrow, by up to 1.8 eV.", "r²SCAN+U can choose the wrong magnetic order, or give one to a crystal that really has none."], "caution": "The crystal's structure or ground state is in some doubt; see the notes after the results.", "structure": {"cell": {"a": 6.965, "b": 8.956, "c": 19.73, "beta": 107.75}, "sites": [["K", "4e", 0.0062, 0.0154, 0.2739], ["K", "4e", 0.3083, 0.5456, 0.0936], ["Ni", "4e", 0.2221, 0.1525, 0.1353], ["Ni", "4e", 0.4202, 0.5742, 0.5579], ["Mo", "4e", 0.0869, 0.1624, 0.9595], ["Mo", "4e", 0.3053, 0.732, 0.4005], ["Mo", "4e", 0.4531, 0.6568, 0.7296], ["O", "4e", 0.0467, 0.2038, 0.3946], ["O", "4e", 0.0593, 0.6661, 0.3541], ["O", "4e", 0.1233, 0.2352, 0.5392], ["O", "4e", 0.1351, 0.5416, 0.5655], ["O", "4e", 0.288, 0.7074, 0.2405], ["O", "4e", 0.3101, 0.0568, 0.9621], ["O", "4e", 0.3192, 0.1606, 0.6961], ["O", "4e", 0.328, 0.0186, 0.2214], ["O", "4e", 0.3319, 0.5899, 0.8708], ["O", "4e", 0.3384, 0.7481, 0.9931], ["O", "4e", 0.4921, 0.1942, 0.8513], ["O", "4e", 0.4919, 0.12, 0.1122]], "relaxed_in": "r²SCAN+U (U = 2.4 eV on Ni and 2.7 eV on Mo)", "starting_structure": "a calculated one from the Materials Project"}, "values": {"filled_shells": {"K 3p": {"electrons_per_atom": 6.0, "centre_eV": -11.28, "lower_mark_eV": -11.4, "upper_mark_eV": -11.1}, "Ni 3d": {"electrons_per_atom": 8.2, "centre_eV": -2.3, "lower_mark_eV": -5.0, "upper_mark_eV": -0.5}, "Mo 4d": {"electrons_per_atom": 3.4, "centre_eV": -3.97, "lower_mark_eV": -5.3, "upper_mark_eV": -2.4}, "O 2p": {"electrons_per_atom": 4.9, "centre_eV": -2.44, "lower_mark_eV": -4.8, "upper_mark_eV": -0.6}}, "shares_within_0.3_eV_of_the_valence_band_top_percent": {"O 2p": 69, "Ni 3d": 26, "Mo 4d": 2, "the rest": 3}, "shares_within_0.3_eV_of_the_conduction_band_bottom_percent": {"Mo 4d": 46, "O 2p": 25, "Ni 3d": 22, "the rest": 7}, "shares_of_the_highest_filled_state_percent": {"O 2p": 69, "Ni 3d": 26, "Mo 4d": 2, "the rest": 3}, "shares_of_the_lowest_empty_state_percent": {"Mo 4d": 43, "Ni 3d": 30, "O 2p": 22, "the rest": 6}}, "ground_state": {"method": "r²SCAN+U", "program": "our DFT code", "energy_above_hull_meV_per_atom": 0, "magnetic_order": "ferrimagnetic", "kind_of_order_is_decided_in_this_method": false}, "notes_on_the_results": {"notes": ["The highest energy at which K 3p holds most of the states is −11.09 eV, and the next band begins 5.20 eV above that.", "The remaining notes are on the crystal's structure and ground state.", "The magnetic order is undecided, since the lowest states are too close to rank with confidence. Its opposed Ni moments are equal, as in an antiferromagnet, and it counts as ferrimagnetic only because no symmetry relates their sites."]}, "run_times": {"this_property": ["Our DFT code, r²SCAN+U single point with density of states (76 atoms, 36 k-points, 168-point k-mesh for the density of states, spin-polarised): 35 min on 16 vCPUs (Intel Xeon)."]}}